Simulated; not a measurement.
{"formula": "Mn7Sb10O18Br8", "space_group": "P-1", "property": "relaxed structure and formation energy", "method": {"name": "r²SCAN+U+rVV10 (U = 1.7 eV on Mn)", "program": "dft", "known_error": "On oxides and halides with a U in our tests, it missed measured formation enthalpies by 0.03 eV per atom and volumes by 2% on average. Its competing phases and elements may have used any of our builds. Put on one zero, their energies agreed within 0.13 meV per atom in nine of ten, but about one magnetic run in fifty ended in another state."}, "notes": ["A learned potential took the relaxation's first steps, and DFT finished it. No distortion of lower symmetry was looked for, except any that an order of spins or orbitals brings, so the crystal may be unstable against one.", "The values with spin–orbit coupling rest on a further run, with no atom moved and the spins started along c. All the others leave it out.", "The hull is built from a list of measured and predicted phases of these elements, in the same method. Most of those were relaxed by a learned potential and then loosely by DFT, which in a few left the potential's cell as it was.", "The energies of the metals with a U, and of O₂, F₂ and Cl₂, each have a shift that is fitted to measured formation enthalpies.", "A label such as Mn1 counts that element's sites, in the structure's order.", "Our list of phases has no other structure of this formula, so none was compared.", "Its gap is called direct or indirect in the zone of the magnetic cell, which is twice as large as the crystal's primitive cell and folds its bands.", "In our tests on oxides of divalent Mn or Ni, the gap in r²SCAN with a U was mostly too narrow, by up to 1.8 eV.", "r²SCAN+U+rVV10 can choose the wrong magnetic order, or give one to a crystal that really has none."], "values": {"formation_energy_eV_per_atom": -1.541, "energy_above_hull_meV_per_atom": 0, "band_gap_eV": 2.29, "gap_is_direct": true, "least_direct_gap_eV": 2.29, "density_g_per_cm3": 5.05, "volume_Å3_per_atom": 19.34, "magnetic_order": "antiferromagnetic", "kind_of_order_is_decided_in_this_method": true, "net_moment_μB_per_formula_unit": 0.0, "formation_energy_with_spin_orbit_eV_per_atom": -1.532, "band_gap_with_spin_orbit_eV": 2.26, "dimensions_of_bonding": 2, "is_polar": false, "nearest_neighbours_Å": {"Sb–O": 1.94, "Mn–O": 1.99, "Mn–Br": 2.64}, "neighbours": {"Mn1": "2 O at 1.99 Å (180° apart) and 4 Br (2 at 2.74 and 2 at 2.89 Å) [MnO₂Br₄ octahedron, angles 87 to 93°]", "Mn2": "5 O (4 at 2.07 to 2.27 and 1 at 2.81 Å) and 2 Br at 2.70 and 3.07 Å", "Mn3": "5 O (4 at 2.10 to 2.19 and 1 at 2.67 Å) and 2 Br at 2.91 and 2.92 Å", "Mn4": "3 O (1 at 2.15, 1 at 2.16 and 1 at 2.17 Å) and 3 Br (1 at 2.64, 1 at 2.73 and 1 at 2.85 Å) [MnO₃Br₃ octahedron, angles 82 to 100°]", "Sb1": "3 O (1 at 1.98, 1 at 2.02 and 1 at 2.05 Å), 2 Br at 3.11 and 3.38 Å and 1 Sb at 3.27 Å [1 more Br at 3.75 Å]", "Sb2": "3 O (1 at 1.98, 1 at 1.99 and 1 at 2.00 Å), 1 Br at 3.39 Å and 1 Mn at 3.40 Å [SbO₃Br, all to one side, with angles of 77 to 160°; 1 more Br at 3.57 Å]", "Sb3": "4 O at 2.00 to 2.22 Å, 4 Mn at 3.31 to 3.55 Å, 1 Sb at 3.36 Å and 1 Br at 3.45 Å [3 more Br at 3.67 to 3.71 Å]", "Sb4": "5 O (4 at 2.00 to 2.20 and 1 at 2.81 Å)", "Sb5": "3 O (1 at 1.94 and 2 at 2.04 Å), 1 Sb at 3.16 Å and 1 Br at 3.36 Å [SbO₃Br, all to one side, with angles of 72 to 150°; 1 more O at 3.19 Å]", "O1": "2 Sb at 1.98 and 2.22 Å and 2 Mn at 2.22 and 2.27 Å", "O2": "2 Mn at 1.99 and 2.81 Å and 2 Sb at 2.02 and 2.15 Å", "O3, O4 and O8": "2 Sb at 2.00 to 2.05 Å and 1 Mn at 2.07 to 2.16 Å", "O5 and O7": "1 Sb at 1.98 to 2.00 Å and 3 Mn at 2.10 to 2.19 Å", "O6": "3 Sb (1 at 1.94, 1 at 2.00 and 1 at 2.81 Å, the nearest two 143° apart)", "O9": "3 Sb (1 at 1.99, 1 at 2.20 and 1 at 2.21 Å) and 1 Mn at 2.67 Å", "Br1 and Br4": "2 Mn at 2.64 to 2.92 Å and 1 Sb at 3.11 to 3.39 Å", "Br2": "3 Mn (1 at 2.73, 1 at 2.89 and 1 at 3.07 Å) and 1 Sb at 3.36 Å", "Br3": "2 Mn at 2.74 and 2.85 Å (93° apart) and 2 Sb at 3.38 and 3.45 Å"}, "shortest_distances_of_other_pairs_Å": {"Mn–Mn": 3.21}, "lowest_mixture_of_other_formulas": [{"formula": "MnSb2O4", "space_group": "P4_2/mbc", "share_of_atoms": 0.553, "formation_energy_eV_per_atom": -1.654, "structure_is_from": "the Materials Project"}, {"formula": "MnBr2", "space_group": "P-3m1", "share_of_atoms": 0.251, "formation_energy_eV_per_atom": -1.259, "structure_is_from": "the Materials Project"}, {"formula": "Sb8O11Br2", "space_group": "P-1", "share_of_atoms": 0.195, "formation_energy_eV_per_atom": -1.411, "structure_is_from": "the Materials Project"}], "energy_above_that_mixture_meV_per_atom": -34}, "measured": ["Measured at an unlisted temperature: a = 9.949 Å, b = 10.102 Å, c = 10.134 Å, α = 74.15°, β = 66.17° and γ = 65.10° (Zimmermann and Johnsson, Crystal Growth & Design, 2014; COD 4511951). The relaxed volume is 0.8% smaller. In the measured cell, the relaxed fractional coordinates put every atom within 0.04 Å of its measured place.", "Measured: volume 19.50 Å³/atom (293 K, diffraction)."], "structure": {"cell": {"a": 9.927, "b": 10.064, "c": 10.106, "alpha": 74.17, "beta": 66.01, "gamma": 65.28}, "sites": [["Mn", "1a", 0, 0, 0], ["Mn", "2i", 0.0111, 0.65, 0.874], ["Mn", "2i", 0.3454, 0.4611, 0.6022], ["Mn", "2i", 0.3548, 0.7368, 0.7008], ["Sb", "2i", 0.0149, 0.325, 0.7719], ["Sb", "2i", 0.3131, 0.7837, 0.3483], ["Sb", "2i", 0.3255, 0.4341, 0.9668], ["Sb", "2i", 0.3309, 0.1409, 0.864], ["Sb", "2i", 0.3352, 0.086, 0.4765], ["O", "2i", 0.0696, 0.5441, 0.0764], ["O", "2i", 0.0915, 0.1591, 0.9194], ["O", "2i", 0.2289, 0.2774, 0.0164], ["O", "2i", 0.2485, 0.295, 0.7084], ["O", "2i", 0.2586, 0.5628, 0.799], ["O", "2i", 0.3705, 0.9507, 0.3507], ["O", "2i", 0.4042, 0.6574, 0.5005], ["O", "2i", 0.4372, 0.9202, 0.6121], ["O", "2i", 0.4737, 0.2803, 0.8011], ["Br", "2i", 0.0242, 0.6323, 0.6072], ["Br", "2i", 0.0639, 0.9399, 0.7124], ["Br", "2i", 0.2857, 0.7849, 0.9898], ["Br", "2i", 0.3552, 0.4414, 0.3151]], "relaxed_in": "r²SCAN+U+rVV10 (U = 1.7 eV on Mn)", "before_relaxation": {"source": "a measured one from the Crystallography Open Database", "space_group": "P-1", "cell": {"a": 9.949, "b": 10.102, "c": 10.134, "alpha": 74.15, "beta": 66.17, "gamma": 65.1}, "sites": [["Mn", "1a", 0, 0, 0], ["Mn", "2i", 0.0098, 0.6523, 0.8743], ["Mn", "2i", 0.3437, 0.462, 0.6033], ["Mn", "2i", 0.357, 0.736, 0.7005], ["Sb", "2i", 0.0139, 0.3248, 0.7736], ["Sb", "2i", 0.3147, 0.7844, 0.349], ["Sb", "2i", 0.3246, 0.4345, 0.9659], ["Sb", "2i", 0.3295, 0.1435, 0.8625], ["Sb", "2i", 0.3367, 0.0852, 0.4757], ["O", "2i", 0.0706, 0.5446, 0.0774], ["O", "2i", 0.0902, 0.1601, 0.9194], ["O", "2i", 0.2289, 0.28, 0.0133], ["O", "2i", 0.2443, 0.2977, 0.7097], ["O", "2i", 0.2595, 0.5628, 0.8003], ["O", "2i", 0.3688, 0.9509, 0.3517], ["O", "2i", 0.4035, 0.6577, 0.501], ["O", "2i", 0.4382, 0.9209, 0.6107], ["O", "2i", 0.4741, 0.2802, 0.7994], ["Br", "2i", 0.0249, 0.635, 0.6068], ["Br", "2i", 0.0647, 0.9386, 0.7136], ["Br", "2i", 0.2863, 0.7864, 0.9895], ["Br", "2i", 0.3549, 0.4415, 0.3145]]}}, "notes_on_the_results": {"notes": ["Through its 2 to 5 O and 2 to 4 Br, each Mn shares edges with 4 Mn and 2 to 5 Sb, and corners with 0 to 6 Sb. Through its 3 to 5 O and 0 to 2 Br, each Sb shares edges with 1 to 4 Mn and 1 to 3 Sb, and corners with 1 to 3 Mn and 0 to 2 Sb (Sb–O–Sb 117 to 143°).", "The strongest bonds, judged by their lengths, form layers, and the shortest contact between those is O–Br at 3.56 Å.", "The formation energy is relative to Mn's fitted energy, rhombohedral Sb, O₂'s fitted energy and solid Br₂.", "The relaxed crystal is itself among the listed phases, and the Materials Project or the COD lists a sample in its space group.", "Occupations of the d shells' natural orbitals, out of 1 for each spin, with U = 1.7 eV on Mn: Mn1, majority 1.00 × 4, 0.96 and minority 0.13, 0.07, 0.04, 0.03, 0.02; Mn2, majority 1.00 × 3, 0.99, 0.98 and minority 0.10, 0.07, 0.03 × 3; Mn3, majority 1.00 × 2, 0.99 × 2, 0.98 and minority 0.10, 0.07, 0.03 × 2, 0.02; Mn4, majority 1.00 × 3, 0.99 × 2 and minority 0.10, 0.09, 0.03, 0.02 × 2."]}, "run_times": {"relaxation_and_ground_state": ["The learned potential PET-OMat, first guess at the structure, which DFT may not use (43 atoms): 17 s on 4 vCPUs (AMD EPYC).", "r²SCAN+U+rVV10 single point, 54 runs (spin-polarised): from 22 s to 51 s (both of those: 43 atoms, 3×3×3 k-mesh, light settings) on 16 vCPUs (AMD EPYC), summing to 32 min.", "r²SCAN+U+rVV10 relaxation, 6 runs (spin-polarised): from 74 s (43 atoms, 60 k-points, 2 steps) to 4.5 min (43 atoms, 4×4×4 k-mesh, 6 steps) on 16 vCPUs (AMD EPYC), summing to 16 min.", "r²SCAN+U+rVV10 single point with band energies, 3 runs (86 atoms, spin-polarised): from 91 s (4 k-points, bands at 13 k-points) to 7.2 min (32 k-points, bands at 68 k-points) on 16 vCPUs (AMD EPYC), summing to 16 min.", "r²SCAN+U+rVV10+SOC single point with band energies (86 atoms, 4 k-points, bands at 13 k-points): 6.1 min on 16 vCPUs (AMD EPYC).", "Together these used 19 vCPU-hours."]}}